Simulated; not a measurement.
{"formula": "Ba2Zn(BO3)2", "space_group": "C2/m", "property": "electronic permittivity and Born charges", "method": {"name": "HSE06 perturbation theory, with the ions held, on the structure from r²SCAN", "program": "dft", "known_error": "In our tests of HSE06 on 19 crystals without moments, the electronic permittivity was typically 2% from the measured one, and at worst 35% too low."}, "notes": ["The indices and the reflectance, at normal incidence, hold well below the gap and above the vibrations, and the polarisability is by Clausius and Mossotti's relation. A single permittivity is a mean over directions, and the single index and the reflectance follow from the mean electronic permittivity. The principal indices are listed lowest first, and the birefringence is their spread.", "Tensors have x along a and y in the plane of a and b, and a Born tensor is that of the atom at its site's listed position, with a row for each direction of the field. An element's sites are numbered in the structure's order.", "The structure's stability wasn't tested in HSE06.", "The remaining notes are on the crystal's structure and ground state.", "The gap in r²SCAN is typically 20 to 30% too narrow, by our tests."], "caution": "The crystal's structure or ground state is in some doubt; see the notes after the results.", "structure": {"cell": {"a": 9.507, "b": 5.258, "c": 6.246, "beta": 117.12}, "sites": [["Ba", "4i", 0.2132, 0, 0.6782], ["Zn", "2a", 0, 0, 0], ["B", "4i", 0.4292, 0, 0.2275], ["O", "4i", 0.2743, 0, 0.1883], ["O", "8j", 0.0084, 0.2721, 0.247]], "relaxed_in": "r²SCAN", "starting_structure": "a calculated one from the Alexandria database"}, "values": {"electronic_permittivity": 3.3, "refractive_index": 1.82, "principal_refractive_indices": [1.746, 1.846, 1.853], "birefringence": 0.107, "reflectance_below_the_gap": 0.084, "electronic_polarisability_Å3_per_formula_unit": 14.4, "electronic_permittivity_tensor": [[3.4, 0, 0.04], [0, 3.43, 0], [0.04, 0, 3.05]], "born_charges_e": [{"site": "Ba", "mean": 2.76, "tensor": [[2.91, 0, 0.06], [0, 2.9, 0], [0.02, 0, 2.48]]}, {"site": "Zn", "mean": 2.47, "tensor": [[2.48, 0, -0.15], [0, 2.61, 0], [-0.08, 0, 2.33]]}, {"site": "B", "mean": 2.03, "tensor": [[2.71, 0, 0.37], [0, 2.81, 0], [0.32, 0, 0.57]]}, {"site": "O1", "mean": -2.0, "tensor": [[-2.66, 0, -0.25], [0, -1.91, 0], [-0.25, 0, -1.42]]}, {"site": "O2", "mean": -2.01, "tensor": [[-2.1, 0.33, -0.05], [0.33, -2.55, 0.05], [-0.03, 0.01, -1.4]]}]}, "ground_state": {"method": "r²SCAN", "program": "dft", "energy_above_hull_meV_per_atom": 19, "magnetic_order": "none"}, "notes_on_the_results": {"notes": ["The remaining notes are on the crystal's structure and ground state.", "The crystal lies 19 meV per atom above another structure of this formula, in space group Pca2_1."]}, "run_times": {"this_property": ["HSE06 single point (11 atoms, 3×3×3 k-mesh): 12 s on 16 vCPUs (Intel Xeon).", "HSE06 DFPT permittivity and Born charges with their ground state (11 atoms, 3×3×3 k-mesh, further k-points of its own for the field's response): 48 s on 16 vCPUs (Intel Xeon).", "Together these used 16 vCPU-minutes."]}}